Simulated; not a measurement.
{"formula": "Ba2CaTeO6", "space_group": "Fm-3m", "property": "point defect", "of": {"defect": "Ca on Te's site"}, "method": {"name": "r²SCAN supercell at one k-point, searched from several starting structures in PBEsol, corrected for its size, and set against HSE06's band edges", "program": "VASP 6.6.1, with our DFT code for the band edges and the permittivity, our DFT code for the search for higher spins, and pydefect 0.10.1 for the correction", "known_error": "This sort of defect wasn't checked systematically, but donors' levels deeper than 0.1 eV were 0.4 eV from measured ones on average, and anion vacancies' 0.6 eV, and localised holes were up to 0.8 eV too deep; formation energies were 0.5 eV off for Schottky and Frenkel pairs, nearly all in halides, and a like calculation of neutral oxygen vacancies was 0.8 eV off."}, "notes": ["The remaining notes are on the crystal's structure and ground state.", "The gap in r²SCAN is typically 20 to 30% too narrow, by our tests."], "caution": "Some of these results are doubtful; see the notes after them.", "structure": {"cell": {"a": 8.409}, "sites": [["Ba", "8c", 0.25, 0.25, 0.25], ["Ca", "4a", 0, 0, 0], ["Te", "4b", 0.5, 0.5, 0.5], ["O", "24e", 0.2705, 0, 0]], "relaxed_in": "r²SCAN", "starting_structure": "a calculated one from the Materials Project"}, "values": {"host_band_gap_eV": 5.22, "stable_charges": null, "transition_levels": [{"charges": "0/-1", "above_valence_band_eV": null, "below_conduction_band_eV": null}, {"charges": "-1/-2", "above_valence_band_eV": 2.07, "below_conduction_band_eV": 3.15}, {"charges": "-2/-3", "above_valence_band_eV": null, "below_conduction_band_eV": null}, {"charges": "-3/-4", "above_valence_band_eV": 2.67, "below_conduction_band_eV": 2.55, "kind": "hole localised at the defect"}], "formation_energy_with_fermi_level_at_valence_band_top_eV": {"0": null, "-1": null, "-2": 9.37, "-3": 11.62, "-4": 14.29}, "formation_energy_with_fermi_level_in_mid_gap_eV": 3.79, "growth_for_these_energies": {"favours_the_defect": "most", "chemical_potentials_from_elements_at_0_K_eV": {"Ca": -5.34, "Te": -5.52}, "in_equilibrium_with": ["O₂ gas at 1000 K and 1 bar", "solid BaO from the Materials Project", "solid CaO from the Materials Project"]}, "opposite_growth": {"chemical_potentials_from_elements_at_0_K_eV": {"Ca": -5.33, "Te": 0.0}, "in_equilibrium_with": ["solid BaTeO₃ from the Materials Project"], "adds_to_formation_energy_eV": 5.52}, "unpaired_electrons": {"0": 2, "-1": null, "-2": 0, "-3": 1, "-4": 0}, "capture_of_a_carrier": {"charge_before": -3, "captures": "electron", "zero_phonon_line_eV": 2.55, "relaxation_energy_eV": 0.77, "mean_phonon_energy_meV": 46, "huang_rhys_factor": 16.6, "classical_barrier_to_nonradiative_capture_eV": 1.02, "emission_peak_if_radiative_eV": 1.78, "emission_width_at_300_K_eV": 0.53}}, "ground_state": {"method": "r²SCAN", "program": "our DFT code", "energy_above_hull_meV_per_atom": 0, "magnetic_order": "none"}, "notes_on_the_results": {"notes": ["Charges from +2 to −4 were calculated, in a supercell of 60 atoms whose images lie 10.3 Å apart. There, at one mean-value k-point, away from Γ, VASP relaxed 29 defect structures with PBEsol, and then, with r²SCAN, the best at each charge that the defect held. A relaxation stops, often at its first step in the second functional, once it is predicted to gain under 4 meV more in the first or 8 meV in the second, and that gain is counted. One that runs out of steps may have up to 50 meV left. The size correction (after Kumagai and Oba) uses a static permittivity of 17.1.", "Aligned by the mean electrostatic potential, HSE06's valence-band top lies 0.81 eV below r²SCAN's, and its conduction-band bottom 0.29 eV above r²SCAN's, whose gap is 4.13 eV with the supercell's settings. These values leave out spin–orbit coupling, which hardly changes the ground state's gap. Unless it is said below, a deep level stays put while those edges move, so its depth changes by that edge's shift.", "The level (−2/−3) isn't settled, since if the localised hole comes out too deep, it comes out too near the valence band. The crossing (−2/−4) doesn't depend on that, and lies 2.46 eV above the valence-band top. At the level (−3/−4) the hole is localised on a pair of O that were 3.15 Å apart. Its energy is taken from the orbital that it empties, in the distorted cell with that orbital filled, since r²SCAN would spread it out, and moves with the valence-band top from r²SCAN to HSE06. At a charge of +1 the hole has a wide orbital made of the band's own states, so that hole's energy is counted from the valence-band top, and moves with it from r²SCAN to HSE06. It isn't clear whether one of its orbitals shifts with a band edge from r²SCAN to HSE06, which leaves its donor level (between 4.21 and 5.02 eV below the conduction-band bottom) unsettled.", "At a charge of −4, it has 6 O at 2.22 Å, where Te had 6 O at 1.93 Å. At a charge of −2, it has 6 O at 2.14 to 2.25 Å, where Te had 6 O at 1.93 Å, and 2 O atoms have moved 0.9 Å off their sites, and two O have formed a bond of 1.48 Å. At a charge of −1, with one unpaired electron and 68% of the atoms' spin on two O, it has 6 O at 2.13 to 2.23 Å, where Te had 6 O at 1.93 Å, and 2 O atoms have moved 0.9 to 1.0 Å off their sites, and two O have formed a bond of 1.48 Å. At a charge of 0, with two unpaired electrons and 81% of the atoms' spin on six O, it has 6 O at 2.11 to 2.27 Å, where Te had 6 O at 1.93 Å, and 2 O atoms have moved 1.0 Å off their sites, and two O have formed a bond of 1.40 Å. At a charge of +1, with three unpaired electrons and 82% of the atoms' spin on seven O, it has 6 O at 2.12 to 2.29 Å, where Te had 6 O at 1.93 Å, and 3 O atoms have moved 0.8 to 1.0 Å off their sites, and two O have formed a bond of 1.41 Å. At a charge of −3 the defect has the localised hole. It is shared by two O, which close from 3.15 to 2.77 Å and hold 45% and 35% of its orbital.", "Where a closed shell's last filled and first empty orbitals lay close in energy and were at least partly localised, our DFT code relaxed it in r²SCAN both without spin and as a triplet. For the charge of 0, where they lay 0.01 eV apart, the triplet was then relaxed in VASP too, and there it lies 0.45 eV lower than the closed shell, and so takes its place. No state with opposed spins and no net moment was sought.", "At a charge of −3 the defect can capture an electron from the conduction-band bottom, which frees 2.55 eV. The atoms then move, by 3.4 amu^½ Å in mass-weighted distance, and give 0.77 eV to phonons, so the emission peaks at 1.78 eV. Of that relaxation, 0.24 eV is the correction for the cell's size, mostly for the ions' polarisation beyond it. The motion and its forces are only those within the cell. By the forces that set off that motion, the phonons' mean energy is 46 meV, and so the Huang–Rhys factor is 17. That makes the band 0.45 eV wide at half its height in the cold, and 0.53 eV at 300 K. The two states' parabolas cross 1.0 eV up, which is the classical barrier to capture without light. Any error in HSE06's gap passes into these energies. Stiff modes rule the phonons' mean energy, so the Huang–Rhys factor is a lower bound. The electron is taken from its band's edge, though by this method it first traps itself in this crystal, by 0.78 eV, which would lower the zero-phonon line by as much. In our tests in GaN, this method's emission peaks were 0.15 to 0.9 eV too low.", "This method gives each carrier all of its band edge's move from r²SCAN to HSE06, or none of it, though a carrier may really take a part. Carriers that several atoms near the defect share are given none, which may leave the calculated state too low at a charge of +2, +1, 0 and −1. Carriers in a wide orbital are given all of it, which raises the calculated state by 1.6 eV at a charge of +2 and 0.8 eV at +1, and may be too much. So the energy at a charge of +2, +1 or 0 turns on that, and isn't settled. That leaves the list of stable charges and the levels (+1/0) and (0/−1) unsettled.", "At a charge of +1, but for the move of the valence-band top to HSE06's, holes are bound hardly more deeply than in the perfect crystal, if at all, and may lie on the host. So that charge isn't counted. By this method a hole also traps itself in the perfect crystal, by 0.47 eV, so no more than the rest of its depth binds it to the defect. Whether a charge more positive than 0 is stable isn't known, since that turns on an energy that this method can't give.", "These numbers aren't settled, and are only for information. With the Fermi level at the valence-band top, the formation energy came out at 8.27 eV at a charge of +2, 5.64 eV at +1 and 5.84 eV at 0.", "O₂ is taken as no richer than at 1000 K and 1 bar, and all else is at 0 K. With the Fermi level near enough to the conduction-band bottom its energy is below zero, so it would form until it had pushed the Fermi level back.", "The size correction reaches 3.4 eV, so the energy at a charge of −4 is less sure. The charges −2 and −3 are stable by 0.21 eV at most, which is within this method's error, so they may not all be stable. Each charge's spin was chosen at a k-point that splits degenerate levels, and in PBEsol unless another came close there or a triplet was run as above, so a higher one may be the true one. This Ca has no valence electron left to give once the defect's charge is −4, so at −2 the further holes are on the host's atoms. Only the nearest neighbours are listed, so longer bonds may be left out. HSE06 often makes so wide a gap too narrow, by a few tenths of an eV or, in the widest, by over 2 eV, so levels may lie further from one edge or both than is given, and one just inside the true gap may be missed. The edges' error also passes into the formation energies of charged states, and of those with a shallow or localised carrier.", "At some charges this defect may be lower with a carrier that traps itself beside it, since such a trap wasn't sought at every charge. So the values that this is likeliest to change aren't given, and the others are for the structures that were found."]}, "run_times": {"this_property": ["Our DFT code, HSE06 single point with band energies (10 atoms, 4×4×4 k-mesh, bands at 1 k-point): 30 s on 16 vCPUs (AMD EPYC).", "Our DFT code, r²SCAN single point with band energies (10 atoms, 5×5×5 k-mesh, bands at 4 k-points): 4 s on 4 vCPUs (AMD EPYC).", "Our DFT code, r²SCAN DFPT Γ-point phonons, permittivity and Born charges with their ground state (10 atoms, 4×4×4 k-mesh, further k-points of its own for the field's response): 63 s on 4 vCPUs (Intel Xeon Platinum 8488C).", "pydefect, finite-size charge corrections, 37 runs: 2 to 3 s each on 4 vCPUs, summing to 80 s.", "Our DFT code, r²SCAN relaxation of a supercell's atoms, to compare its spins, 2 runs (60 atoms, 1 k-point): 1.9 min (3 steps) and 3.2 min (spin-polarised, 4 steps) on 4 vCPUs (Intel Xeon).", "Its runs, timed or not, include those on the perfect crystal, and any on an element, but not those behind its hull of competing phases."]}}